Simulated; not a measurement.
{"material": "amorphous SiO₂/largely crystalline HfO₂ with an oxide layer of 50% Al and 50% Tm", "family": "dipole layers between amorphous silica and largely crystalline hafnia", "design": {"dopant": "Tm", "codopant": "Al", "share": 50}, "added_cations_1e14_per_cm2": {"Al": 3.63, "Tm": 3.63}, "method": "Learned potentials made this structure. NEP89 quenched the two films, and PET-MAD relaxed them, and then, with every mass set to 25 u, melted the middle of the stack at 5000 K, held it at 3200 K for 4.5 ps, cooled it to 1400 K in 9 ps and then to 100 K, and relaxed it. r²SCAN in our DFT code at 500 eV (PAW, Γ point, dipole correction) then relaxed it for up to 12 steps, towards 0.12 eV/Å. Atoms tagged 0 stayed where the potentials put them, and those tagged 2 moved as one body. The undoped stacks' and crystalline oxides' values were calculated beforehand in our DFT code, with the same PAW files. A threshold shift is the vacuum step of a blank, which is the same stack with a layer of HfO₂, less this stack's. The learned potential is poor for open 4f shells, so it melted Lu in place of Tm, and only the DFT relaxation tells the two apart. There Tm is trivalent, with its 4f electrons held in the core, so their levels are left out of the gap.", "check_against_measurements": "This method missed its check: for six elements, differences between mean shifts were 0.32 V off, where 0.25 was allowed and predicting no change gives 0.44. That supports a large change's direction, and not its size. The other quantities are unchecked. Measured with Al alone, in other stacks: +40 mV for each 10¹⁴/cm² (Suarez-Segovia et al., IEEE Electron Device Letters), and +0.12 V for 0.56 nm of its oxide (Zheng et al., IEEE Transactions on Electron Devices, 2022). No measured shift was compared for Tm.", "limits": "There is no silicon channel, gate metal or fixed charge, and the layer was put at the interface by hand. The potentials have no explicit long-range electrostatics. PET-MAD's energies favour large dipoles more than r²SCAN's do, so it probably exaggerates differences between layers. The slab's free faces can set its gap. The melt's height is fixed by an assumed volume for each oxide, which the added thickness mostly repeats.", "note": "This is one small glass. Its step scatters from glass to glass by 0.6 to 1.2 V, depending on the layer, so only the mean of many is a prediction. A state's shares are as our DFT code divides it among the atoms, and another division would give other shares.", "caution": "Some of these results are doubtful; see the notes after them.", "zero_of_the_shifts": "The blank only adds HfO₂ to HfO₂, which should shift nothing, yet its vacuum step lies 0.26 ± 0.05 V from that of the stack with no layer, for an unknown cause. So the zero of these shifts is unsure by about that much, and those from the blank were mostly more negative than the measured ones. This layer's mean shift is negative from the blank and positive from the stack with no layer, so the calculation doesn't show which way it moves a threshold.", "threshold_shift_of_all_cells_V": {"mean": -0.088, "standard_error": 0.086, "cells": 127, "mean_from_the_stack_with_no_layer": 0.173}, "r2SCAN": {"vacuum_step_hafnia_less_silica_eV": -0.512, "slab_gap_eV": 3.819, "highest_filled_state_shares": {"O": 0.96, "Si": 0.0, "Hf": 0.04, "Tm": 0.0, "Al": 0.0}, "lowest_empty_state_shares": {"O": 0.61, "Si": 0.03, "Hf": 0.23, "Tm": 0.12, "Al": 0.02}, "threshold_shift_V": -1.349, "largest_force_left_eV_per_angstrom": 0.105, "dopants": {"Al": {"effective_coordination_number": 4.16, "oxygen_bond_angstrom": 1.798, "share_of_its_oxygens_on_Si": 0.29, "share_of_its_oxygens_on_Hf": 0.76}, "Tm": {"effective_coordination_number": 5.43, "oxygen_bond_angstrom": 2.228, "share_of_its_oxygens_on_Si": 0.26, "share_of_its_oxygens_on_Hf": 0.89}}, "Si_O_Si_bridges": 41, "oxygens_on_one_Si": 14, "O_O_bonds": 0}, "structure_from_the_learned_potentials": {"cell_angstrom": [10.5, 10.5, 29.0], "elements": "O O O O Si O Si O O O O O Si O O Si Si Si O Si Si O O O Si O Si O O Si O O O Si O O O O O Si Si O O Si O O O O O Si Si O O O O O O Si Si O Si O O O Si Si O O Si O O Si O Hf Hf O O O O O O O O O O O O Hf O O Hf Hf O O O Hf Hf O O Hf O Hf Hf O Hf Hf Hf Hf O O Hf O Hf O O O O O O O O O O Hf O O O O Hf Hf Hf Hf O O O O Hf O Hf O O Hf O O Tm Tm O O O O O O Al O O O Al O O Al O Tm Tm Al", "tags": "01001111001000010100011011110001001000001110110010001011111100011010110121211222221112211222122211121112112111222212111121112122211212222221211111111111111111111111", "positions_angstrom": [[7.958, 3.794, 7.77], [6.214, 8.585, 10.152], [5.118, 6.359, 5.47], [9.864, 5.05, 6.22], [2.995, 9.475, 9.727], [0.636, 3.198, 9.819], [4.464, 4.219, 10.298], [5.141, 7.193, 12.169], [9.252, 0.925, 7.922], [0.346, 1.408, 5.789], [2.361, 9.566, 17.978], [6.62, 9.999, 7.784], [1.799, 3.466, 8.733], [5.679, 4.941, 7.559], [5.818, 0.955, 5.611], [5.846, 7.08, 16.751], [1.825, 1.175, 6.466], [5.814, 8.599, 11.711], [1.164, 7.209, 6.677], [4.845, 2.131, 6.162], [5.746, 4.946, 5.926], [6.471, 2.218, 11.744], [8.978, 2.74, 11.281], [1.703, 10.051, 6.472], [0.981, 0.414, 11.432], [5.964, 3.832, 9.782], [8.327, 7.296, 12.3], [7.872, 6.096, 13.25], [5.318, 7.782, 7.8], [0.31, 5.913, 7.251], [3.46, 8.271, 6.125], [4.454, 3.808, 11.871], [8.858, 8.914, 8.951], [5.643, 9.071, 8.733], [3.329, 8.294, 10.78], [2.117, 8.838, 8.551], [7.311, 4.863, 5.462], [4.976, 3.59, 5.41], [1.847, 2.175, 7.754], [2.095, 8.552, 6.952], [9.52, 7.5, 9.58], [6.231, 3.716, 13.965], [0.189, 4.563, 12.048], [9.296, 1.217, 6.292], [9.736, 7.966, 12.683], [3.25, 3.56, 9.448], [4.357, 10.012, 9.051], [9.771, 6.56, 8.277], [8.408, 6.933, 10.707], [6.4, 3.652, 8.243], [5.002, 7.804, 6.2], [8.697, 2.614, 5.716], [0.406, 7.386, 10.422], [8.28, 0.032, 5.743], [10.312, 0.116, 10.352], [8.253, 0.66, 12.784], [4.17, 5.809, 10.184], [9.06, 0.019, 9.272], [7.897, 1.55, 11.498], [2.613, 6.328, 12.297], [6.719, 10.214, 6.147], [3.318, 1.574, 5.888], [5.481, 2.404, 7.672], [7.829, 0.658, 10.128], [0.03, 3.151, 11.3], [8.514, 4.124, 6.274], [2.368, 0.204, 10.578], [6.064, 8.851, 5.522], [5.445, 2.879, 12.783], [7.259, 8.558, 12.551], [1.253, 4.799, 7.984], [3.78, 6.839, 11.347], [6.264, 2.421, 21.766], [0.764, 0.211, 17.727], [7.729, 2.419, 23.159], [6.992, 9.619, 18.631], [7.555, 2.62, 19.038], [1.011, 5.922, 21.769], [1.012, 9.426, 21.766], [1.014, 2.425, 21.776], [8.987, 9.435, 21.568], [3.776, 7.675, 23.525], [3.73, 3.112, 15.56], [3.435, 0.562, 15.402], [10.498, 3.742, 19.91], [6.582, 4.167, 23.588], [3.739, 9.436, 21.57], [2.696, 8.028, 16.474], [9.942, 0.704, 19.776], [3.774, 4.173, 23.536], [5.152, 7.67, 22.06], [7.734, 5.918, 23.158], [4.742, 8.307, 16.896], [1.337, 7.674, 23.578], [8.99, 2.422, 21.577], [5.146, 0.672, 22.058], [5.169, 1.551, 15.671], [5.142, 9.876, 12.315], [0.445, 6.573, 14.253], [10.396, 0.675, 22.061], [5.893, 3.383, 17.075], [10.334, 5.642, 15.838], [8.763, 9.485, 19.506], [6.587, 7.67, 23.584], [7.554, 9.771, 16.579], [0.681, 6.442, 12.199], [7.734, 9.423, 23.155], [7.954, 3.092, 16.987], [5.167, 0.77, 20.025], [10.081, 7.962, 19.61], [2.484, 5.922, 23.155], [6.261, 9.421, 21.77], [2.482, 2.423, 23.163], [9.021, 4.174, 23.532], [2.996, 4.399, 18.173], [1.33, 0.672, 23.587], [0.682, 0.272, 15.783], [9.369, 9.854, 17.605], [10.444, 5.557, 17.89], [8.413, 4.731, 15.679], [9.021, 0.671, 23.533], [4.892, 7.681, 19.907], [4.994, 4.18, 19.915], [3.936, 5.988, 19.494], [6.578, 0.672, 23.584], [0.586, 7.676, 16.677], [3.772, 0.675, 23.532], [1.333, 4.176, 23.59], [10.399, 7.675, 22.056], [5.548, 2.438, 19.069], [1.01, 3.794, 18.172], [10.398, 4.171, 22.064], [2.975, 6.15, 15.996], [8.988, 5.924, 21.572], [9.026, 7.676, 23.525], [3.741, 5.92, 21.572], [2.483, 9.426, 23.153], [3.739, 2.427, 21.578], [5.146, 4.168, 22.063], [2.47, 8.658, 14.667], [6.263, 5.918, 21.773], [4.186, 4.731, 16.527], [0.837, 3.968, 15.994], [1.751, 1.944, 17.645], [0.237, 8.95, 14.461], [3.445, 10.196, 13.489], [4.986, 1.002, 17.588], [7.297, 7.729, 16.711], [5.288, 6.005, 17.872], [9.718, 2.606, 17.827], [7.502, 1.411, 16.221], [0.87, 1.94, 12.043], [9.262, 2.441, 19.689], [5.777, 6.002, 15.47], [2.29, 6.93, 18.792], [6.181, 10.216, 14.974], [7.452, 9.983, 13.736], [8.655, 9.394, 14.903], [4.633, 1.713, 13.536], [0.583, 7.125, 18.435], [1.246, 10.053, 12.785], [4.593, 9.6, 18.906], [1.893, 2.053, 15.498], [7.052, 5.185, 14.475]]}, "structure_after_r2SCAN": {"cell_angstrom": [10.5, 10.5, 29.0], "elements": "O O O O Si O Si O O O O O Si O O Si Si Si O Si Si O O O Si O Si O O Si O O O Si O O O O O Si Si O O Si O O O O O Si Si O O O O O O Si Si O Si O O O Si Si O O Si O O Si O Hf Hf O O O O O O O O O O O O Hf O O Hf Hf O O O Hf Hf O O Hf O Hf Hf O Hf Hf Hf Hf O O Hf O Hf O O O O O O O O O O Hf O O O O Hf Hf Hf Hf O O O O Hf O Hf O O Hf O O Tm Tm O O O O O O Al O O O Al O O Al O Tm Tm Al", "tags": "01001111001000010100011011110001001000001110110010001011111100011010110121211222221112211222122211121112112111222212111121112122211212222221211111111111111111111111", "positions_angstrom": [[7.958, 3.794, 7.77], [6.219, 8.553, 10.13], [5.118, 6.359, 5.47], [9.864, 5.05, 6.22], [2.989, 9.487, 9.726], [0.628, 3.184, 9.8], [4.459, 4.246, 10.276], [5.111, 7.215, 12.166], [9.252, 0.925, 7.922], [0.346, 1.408, 5.789], [2.26, 9.607, 17.89], [6.62, 9.999, 7.784], [1.799, 3.466, 8.733], [5.679, 4.941, 7.559], [5.818, 0.955, 5.611], [5.775, 7.091, 16.675], [1.825, 1.175, 6.466], [5.81, 8.602, 11.683], [1.164, 7.209, 6.677], [4.845, 2.131, 6.162], [5.746, 4.946, 5.926], [6.442, 2.228, 11.703], [8.956, 2.736, 11.244], [1.703, 10.051, 6.472], [0.968, 0.43, 11.414], [5.961, 3.855, 9.773], [8.307, 7.296, 12.281], [7.823, 6.098, 13.215], [5.318, 7.782, 7.8], [0.31, 5.913, 7.251], [3.46, 8.271, 6.125], [4.423, 3.826, 11.84], [8.858, 8.914, 8.951], [5.643, 9.071, 8.733], [3.295, 8.31, 10.789], [2.117, 8.838, 8.551], [7.311, 4.863, 5.462], [4.976, 3.59, 5.41], [1.847, 2.175, 7.754], [2.095, 8.552, 6.952], [9.513, 7.498, 9.581], [6.182, 3.708, 13.926], [0.164, 4.562, 12.01], [9.296, 1.217, 6.292], [9.71, 7.976, 12.656], [3.251, 3.582, 9.424], [4.357, 10.012, 9.051], [9.771, 6.56, 8.277], [8.398, 6.92, 10.689], [6.4, 3.652, 8.243], [5.002, 7.804, 6.2], [8.697, 2.614, 5.716], [0.398, 7.392, 10.421], [8.28, 0.032, 5.743], [10.303, 0.13, 10.336], [8.218, 0.672, 12.762], [4.171, 5.84, 10.163], [9.049, 0.018, 9.269], [7.866, 1.556, 11.474], [2.594, 6.311, 12.272], [6.719, 10.214, 6.147], [3.318, 1.574, 5.888], [5.481, 2.404, 7.672], [7.809, 0.654, 10.109], [0.006, 3.149, 11.273], [8.514, 4.124, 6.274], [2.355, 0.226, 10.555], [6.064, 8.851, 5.522], [5.404, 2.876, 12.742], [7.245, 8.562, 12.52], [1.253, 4.799, 7.984], [3.759, 6.85, 11.34], [6.164, 2.46, 21.673], [0.67, 0.258, 17.645], [7.628, 2.458, 23.066], [6.896, 9.634, 18.561], [7.466, 2.642, 18.962], [0.91, 5.96, 21.676], [0.911, 9.465, 21.673], [0.913, 2.463, 21.683], [8.886, 9.473, 21.476], [3.675, 7.714, 23.432], [3.634, 3.14, 15.475], [3.33, 0.597, 15.324], [10.395, 3.773, 19.815], [6.481, 4.206, 23.495], [3.638, 9.474, 21.477], [2.629, 8.033, 16.426], [9.854, 0.738, 19.698], [3.673, 4.212, 23.443], [5.051, 7.708, 21.967], [7.633, 5.957, 23.065], [4.672, 8.32, 16.816], [1.236, 7.713, 23.485], [8.889, 2.461, 21.484], [5.045, 0.71, 21.965], [5.074, 1.579, 15.617], [5.156, 9.905, 12.241], [0.38, 6.555, 14.212], [10.295, 0.713, 21.968], [5.796, 3.389, 17.009], [10.216, 5.669, 15.801], [8.674, 9.503, 19.426], [6.486, 7.708, 23.491], [7.452, 9.784, 16.528], [0.66, 6.434, 12.201], [7.633, 9.462, 23.062], [7.858, 3.094, 16.92], [5.077, 0.806, 19.938], [10.017, 8.002, 19.53], [2.383, 5.96, 23.062], [6.16, 9.46, 21.677], [2.382, 2.462, 23.07], [8.92, 4.212, 23.439], [2.905, 4.428, 18.096], [1.229, 0.71, 23.494], [0.568, 0.312, 15.703], [9.268, 9.896, 17.533], [10.388, 5.6, 17.831], [8.31, 4.739, 15.636], [8.92, 0.71, 23.44], [4.816, 7.701, 19.824], [4.914, 4.217, 19.825], [3.865, 6.016, 19.409], [6.478, 0.71, 23.491], [0.498, 7.721, 16.592], [3.671, 0.713, 23.439], [1.232, 4.214, 23.497], [10.298, 7.713, 21.963], [5.458, 2.471, 18.991], [0.923, 3.813, 18.088], [10.297, 4.21, 21.971], [2.9, 6.171, 15.907], [8.888, 5.963, 21.479], [8.925, 7.714, 23.432], [3.64, 5.958, 21.479], [2.382, 9.465, 23.06], [3.638, 2.465, 21.485], [5.045, 4.207, 21.97], [2.399, 8.663, 14.618], [6.162, 5.956, 21.68], [4.092, 4.75, 16.451], [0.725, 4.006, 15.921], [1.659, 1.982, 17.524], [0.175, 8.973, 14.446], [3.433, 10.168, 13.445], [4.894, 1.0, 17.514], [7.232, 7.727, 16.652], [5.218, 6.019, 17.792], [9.626, 2.61, 17.739], [7.406, 1.423, 16.141], [0.851, 1.954, 12.029], [9.168, 2.466, 19.602], [5.694, 6.021, 15.388], [2.239, 6.988, 18.656], [6.077, 10.224, 14.901], [7.378, 10.003, 13.699], [8.567, 9.399, 14.864], [4.569, 1.713, 13.464], [0.521, 7.174, 18.356], [1.218, 10.07, 12.759], [4.486, 9.626, 18.844], [1.777, 2.088, 15.355], [6.981, 5.193, 14.434]]}, "notes_on_the_results": {"known_limit": "Where our DFT code holds a lanthanide's 4f shell in the core, it uses pslibrary's PAW files with an added f projector. That projector was set by agreement with VASP, so a repeat in VASP isn't wholly independent. "}, "run_times": ["melt and quench of 2 cells with the learned potential PET-MAD, 64 runs (164 atoms): 3,037 to 5,929 s each on 4 vCPUs (AMD EPYC, Intel Xeon).", "r²SCAN relaxation in our DFT code, 127 runs (164 atoms): 94 to 840 s each on 16 vCPUs (AMD EPYC, Intel Xeon).", "HSE06 single point in our DFT code, 4 runs (164 atoms): 530 to 1,198 s each on 16 vCPUs (AMD EPYC, Intel Xeon)."]}